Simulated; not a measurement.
{"formula": "La12Co6Zn", "space_group": "Im-3", "property": "electric field gradients and quadrupole couplings", "method": {"name": "r²SCAN", "program": "dft", "known_error": "In our tests on 74 crystals, none a known magnet or with a U, 83 quadrupole couplings lay typically 10% from the measured ones, but small ones can be far off, and in four salts with nearly degenerate d orbitals Fe's Mössbauer splittings were mostly 1.6 to 3 times too large."}, "notes": ["The gradients are for atoms at rest. Vzz is the tensor's principal value of largest size. A coupling is the size of eQVzz/h, for the isotope's tabulated quadrupole moment Q (Stone, IAEA, INDC(NDS)-0833, 2021).", "The remaining notes are on the crystal's structure and ground state.", "r²SCAN puts the magnetic metals Cr, Fe and Co too low in energy beside many of their compounds, so one that has been made can seem unstable, most of all where that element is among its competing phases.", "r²SCAN can give a metal moments that are too large, or that the real one lacks, and can choose the wrong order."], "caution": "Some of these results are doubtful; see the notes after them.", "structure": {"cell": {"a": 10.138}, "sites": [["La", "24g", 0, 0.192, 0.3089], ["Co", "12e", 0.1119, 0, 0.5], ["Zn", "2a", 0, 0, 0]], "relaxed_in": "r²SCAN", "starting_structure": "a calculated one from the Alexandria database"}, "values": {"sites": {"La": {"Vzz_1e21_V_per_m2": -8.62, "asymmetry": 0.44, "isotope": "139La", "quadrupole_coupling_size_MHz": 43.0, "highest_NQR_line_MHz": 9.02}, "Co": {"Vzz_1e21_V_per_m2": -3.29, "asymmetry": 0.15, "Vzz_axis": "along ⟨100⟩", "isotope": "59Co", "quadrupole_coupling_size_MHz": 33.4, "highest_NQR_line_MHz": 7.15}, "Zn": {"Vzz_1e21_V_per_m2": -0.2, "asymmetry": 0.14, "isotope": "67Zn", "quadrupole_coupling_size_MHz": 0.599, "highest_NQR_line_MHz": 0.179}}}, "ground_state": {"method": "r²SCAN", "program": "dft", "energy_above_hull_meV_per_atom": 72, "magnetic_order": "ferrimagnetic"}, "notes_on_the_results": {"notes": ["By Löwdin's projections, Co's d orbitals hold 7.92 electrons, and dxy + dx²−y² − (dxz + dyz)/2 − dz² is −0.01, with z along the axis of Vzz. These counts move charge from anions to cations, so they compare only between sites with like neighbours, and to about 0.03 electron. A positive imbalance makes Vzz more positive, but uneven p orbitals, which aren't counted, often outweigh it.", "At La and Zn, a coarser mesh of k-points may change the gradient by up to a quarter, or by 0.04 × 10²¹ V/m² where it is small.", "The gradients are those of the magnetic state, whose order, uneven filling of the orbitals or slight distortion can give a site a gradient or an asymmetry that the structure's symmetry forbids. Where it makes a site's atoms differ, the largest is given. Vzz runs from −3.29 to −2.51 at Co and from −8.62 to −8.10 at La. An NQR line leaves out the hyperfine field of that order, which would split it.", "The remaining notes are on the crystal's structure and ground state.", "A non-collinear magnetic order, of which none was calculated, is likely to be lower."]}, "run_times": {"this_property": ["r²SCAN single point with electric field gradients, 2 runs (19 atoms, spin-polarised): 3.4 min (6×6×6 k-mesh) and 4.0 min (8×8×8 k-mesh) on 16 vCPUs (AMD EPYC).", "r²SCAN single point (19 atoms, 6×6×6 k-mesh, spin-polarised): 2.1 min on 16 vCPUs (AMD EPYC).", "Together these used 2.5 vCPU-hours."]}}